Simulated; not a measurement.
{"formula": "Y3Ni2B2N3", "space_group": "I4/mmm", "property": "relaxed structure and formation energy", "method": {"name": "r²SCAN", "program": "dft", "known_error": "On compounds other than oxides and halides in our tests, it missed measured formation enthalpies by 0.06 eV per atom and volumes by 1.6% on average. Its competing phases and elements may have used any of our builds. Put on one zero, their energies agreed within 0.13 meV per atom in nine of ten, but about one magnetic run in fifty ended in another state."}, "notes": ["A learned potential took the relaxation's first steps, and DFT finished it. No distortion of lower symmetry was looked for, except any that an order of spins or orbitals brings, so the crystal may be unstable against one.", "The hull is built from a list of measured and predicted phases of these elements, in the same method. Most of those were relaxed by a learned potential and then loosely by DFT, which in a few left the potential's cell as it was.", "In our tests the cohesive energies of 22 transition metals missed by 0.4 eV per atom on average, and a compound carries its elements' errors in proportion.", "The states at the Fermi level are averaged over about 0.1 eV.", "A label such as Y1 counts that element's sites, in the structure's order.", "Our list of phases has no other structure of this formula, so none was compared."], "structure": {"cell": {"a": 3.461, "c": 20.078}, "sites": [["Y", "2a", 0, 0, 0], ["Y", "4e", 0, 0, 0.3764], ["Ni", "4d", 0, 0.5, 0.25], ["B", "4e", 0, 0, 0.1895], ["N", "2b", 0, 0, 0.5], ["N", "4e", 0, 0, 0.1167]], "relaxed_in": "r²SCAN", "before_relaxation": {"source": "a calculated one from the Alexandria database", "space_group": "I4/mmm", "cell": {"a": 3.484, "c": 20.147}, "sites": [["Y", "2a", 0, 0, 0], ["Y", "4e", 0, 0, 0.3767], ["Ni", "4d", 0, 0.5, 0.25], ["B", "4e", 0, 0, 0.1894], ["N", "2b", 0, 0, 0.5], ["N", "4e", 0, 0, 0.1169]]}}, "values": {"formation_energy_eV_per_atom": -1.365, "energy_above_hull_meV_per_atom": 0, "cohesive_energy_eV_per_atom": 6.21, "band_gap_eV": 0.0, "states_at_fermi_level_per_eV_per_atom": 0.26, "unenhanced_sommerfeld_coefficient_mJ_per_K2_per_mol_of_atoms": 0.61, "density_g_per_cm3": 6.18, "volume_Å3_per_atom": 12.02, "magnetic_order": "none", "dimensions_of_bonding": 3, "is_polar": false, "nearest_neighbours_Å": {"B–N": 1.46, "Ni–B": 2.11, "Y–N": 2.34}, "neighbours": {"Y1": "6 N (2 at 2.34 and 4 at 2.45 Å) and 12 Y (4 at 3.46 and 8 at 3.49 Å) [YN₆ octahedron]", "Y2": "5 N (4 at 2.45 and 1 at 2.48 Å), 4 B at 2.78 Å, 4 Ni at 3.07 Å and 8 Y (4 at 3.46 and 4 at 3.49 Å)", "Ni": "4 B at 2.11 Å, 4 Ni at 2.45 Å and 4 Y at 3.07 Å [NiB₄ tetrahedron]", "B": "1 N at 1.46 Å and 4 Ni at 2.11 Å", "N1": "6 Y (4 at 2.45 and 2 at 2.48 Å)", "N2": "1 B at 1.46 Å and 5 Y (1 at 2.34 and 4 at 2.45 Å)"}, "lowest_mixture_of_other_formulas": [{"formula": "YNiBN", "space_group": "P4/nmm", "share_of_atoms": 0.8, "formation_energy_eV_per_atom": -1.213, "structure_is_by_analogy": true}, {"formula": "YN", "space_group": "Fm-3m", "share_of_atoms": 0.2, "formation_energy_eV_per_atom": -1.959, "structure_is_from": "the Materials Project"}], "energy_above_that_mixture_meV_per_atom": -4}, "notes_on_the_results": {"notes": ["Through its 6 N, Y1 shares edges with 12 Y, and corners with 4 Y (Y–N–Y 180°). Through its 5 N, Y2 shares edges with 8 Y, and corners with 5 Y (Y–N–Y 174 to 180°). That count leaves out Ni and B.", "The formation energy is relative to hcp Y (ferromagnetic in r²SCAN, unlike the real metal; the moments lower that metal by about 40 meV per Y atom), ferromagnetic fcc Ni, α-rhombohedral B and N₂ molecules.", "The relaxed crystal is itself among the listed phases, one built by analogy with a form of Ce₃Ni₂B₂N₃.", "No lower state came from starting with parallel or opposed spins.", "Its electrons could fill whole bands, but these overlap the next by at least 1.88 eV."]}, "run_times": {"relaxation_and_ground_state": ["The learned potential PET-OMat, first guess at the structure, which DFT may not use (10 atoms): 10 s on 4 vCPUs (Intel Xeon).", "r²SCAN single point, 9 runs: from 7 s (10 atoms, 256 k-points, light settings) to 28 s (20 atoms, 128 k-points, spin-polarised, light settings) on 4 vCPUs (AMD EPYC), summing to 2.1 min.", "r²SCAN single point, 2 runs (20 atoms, spin-polarised, light settings): 11 s (128 k-points) and 16 s (196 k-points) on 16 vCPUs (AMD EPYC).", "r²SCAN relaxation (10 atoms, 324 k-points, 6 steps): 16 s on 4 vCPUs (AMD EPYC).", "r²SCAN single point with band energies (10 atoms, 400 k-points, bands at 198 k-points): 9 s on 16 vCPUs (AMD EPYC).", "Together these used 20 vCPU-minutes."]}}